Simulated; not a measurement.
{"formula": "CaSbF5", "space_group": "Pbcm", "property": "Mössbauer parameters", "of": {"nucleus": "121Sb"}, "method": {"name": "r²SCAN", "program": "dft", "known_error": "In our tests its isomer shifts missed 16 measured ones by 0.5 mm/s on average, and its quadrupole couplings missed 83 measured ones of various elements, three of them Sb's, by 10% in the median."}, "notes": ["The parameters are for atoms at rest. Velocities are for the γ ray of 37.13 keV. The coupling is eQVzz, for the ground level's tabulated quadrupole moment Q of −543 mb (Stone, IAEA, INDC(NDS)-0833, 2021).", "The isomer shift is against InSb, from the density at the nucleus by a straight line that is fitted to the measured shifts of 16 sites. In our tests that line put InSb itself at +0.47 mm/s, and not at zero. How well it ranks similar crystals hasn't been tested.", "Spin–orbit coupling is left out, which can move the gradients at and beside Sb. In our tests it moved some heavy elements' by next to nothing, and Bi's in Bi₂Se₃ by over half.", "The remaining notes are on the crystal's structure and ground state.", "The gap of a halide in r²SCAN is typically 25 to 35% too narrow, by our tests."], "structure": {"cell": {"a": 4.107, "b": 8.27, "c": 11.381}, "sites": [["Ca", "4c", -0.0139, 0.25, 0], ["Sb", "4d", 0.3697, 0.0575, 0.25], ["F", "4d", 0.0236, 0.2212, 0.25], ["F", "8e", 0.0522, 0.5118, 0.6099], ["F", "8e", 0.5046, 0.7167, 0.1091]], "relaxed_in": "r²SCAN", "starting_structure": "a calculated one from the Open Quantum Materials Database"}, "values": {"sites": {"Sb": {"isomer_shift_mm_per_s": -7.16, "quadrupole_coupling_mm_per_s": 14.52, "Vzz_1e21_V_per_m2": -33.1, "asymmetry": 0.28, "Vzz_axis": "towards a neighbouring F"}}}, "ground_state": {"method": "r²SCAN", "program": "dft", "energy_above_hull_meV_per_atom": 12, "magnetic_order": "none"}, "notes_on_the_results": {"notes": ["By Löwdin's projections, Sb's valence shell holds 1.77 s and 1.50 p electrons, of which the p orbital along the axis of Vzz holds 0.65 electrons, and the two across it 0.42 each on average. These counts move charge from anions to cations, so they compare only between sites with like neighbours, and to about 0.03 electron. In our tests such counts followed large changes of a gradient, but not always those of about 10%. In a few test crystals an s electron was worth about −19 mm/s of shift, and a p electron +1."]}, "run_times": {"this_property": ["r²SCAN single point with electric field gradients (28 atoms, 120 k-points): 6 s on 16 vCPUs (AMD EPYC).", "r²SCAN single point (28 atoms, 120 k-points): 16 s on 16 vCPUs (Intel Xeon).", "Together these used 5.9 vCPU-minutes."]}}